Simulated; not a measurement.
{"formula": "BaGa2Sb2O7", "space_group": "R32", "property": "orbital make-up of the electronic states", "method": {"name": "r²SCAN, with Löwdin's projections of the states", "program": "our DFT code", "known_error": "In our tests on 61 crystals, our DFT code and VASP agreed within 0.05 eV on a centre and 1 point on a share nine times in ten, but another choice of orbitals often changes a share by 10 to 60% of itself, and typically moves a centre by 0.1 eV, or by 0.3 for an early metal's d and 0.7 for a metal's p."}, "notes": ["Our DFT code projects the states on free atoms' orbitals, made orthogonal by Löwdin's method, and our own script averages over energy, so counts and shares are approximate.", "A shell's centre is the mean energy of the middle 80% of its filled states, over all its element's atoms, and its marks are the means around their 10% and 90% points. Its count includes its share of the bonds, so a formally empty shell has one too.", "What a shell has below the lowest energy that is counted, as in the 2s bands of N, O and F, is left out, so its count can be short.", "Energies are from the valence-band top, and states are counted down to −12 eV, or −17 for Ba 5p, Ga 4s and Sb 5s. A shell may have gaps between its marks, so its centre is a mean and needn't be a level. Weight in a distant band can pull a mark far out, and the centre too.", "The shares of the highest filled and the lowest empty state are means over any states that are degenerate with them. Those within 0.3 eV can differ, since a flatter band nearby can outweigh that state.", "The rest of the states lies in shells that aren't named, such as most elements' outer s, or in no orbital, as between the atoms. Most metals' empty p shells aren't projected on, so their neighbours' counts and shares take in part of that weight.", "The empty d shell of Ba is projected on for the shares, and not for the counts.", "The d shell of Ba is wide enough to take in part of the neighbours' states, so its weight in the filled states can be too high.", "These states are calculated without spin–orbit coupling, which would split Ba 5p and Sb 5p.", "The remaining notes are on the crystal's structure and ground state.", "The gap in r²SCAN is typically 20 to 30% too narrow, by our tests."], "structure": {"cell": {"a": 5.519, "c": 24.686}, "sites": [["Ba", "3a", 0, 0, 0], ["Ga", "6c", 0, 0, 0.4275], ["Sb", "6c", 0, 0, 0.2226], ["O", "3b", 0, 0, 0.5], ["O", "18f", 0.0091, 0.6052, 0.9324]], "relaxed_in": "r²SCAN", "starting_structure": "a calculated one, made by putting other elements into a structure from the Materials Project or the Crystallography Open Database and relaxing it with the learned potential PET-OMat"}, "values": {"filled_shells": {"Ba 5p": {"electrons_per_atom": 5.9, "centre_eV": -10.73, "lower_mark_eV": -10.8, "upper_mark_eV": -10.2}, "Ga 4s": {"electrons_per_atom": 0.5, "centre_eV": -5.72, "lower_mark_eV": -7.5, "upper_mark_eV": -4.2}, "Ga 4p": {"electrons_per_atom": 0.8, "centre_eV": -3.43, "lower_mark_eV": -5.6, "upper_mark_eV": -1.7}, "Sb 5s": {"electrons_per_atom": 1.4, "centre_eV": -5.73, "lower_mark_eV": -8.0, "upper_mark_eV": -0.3}, "Sb 5p": {"electrons_per_atom": 1.6, "centre_eV": -2.94, "lower_mark_eV": -4.6, "upper_mark_eV": -0.3}, "O 2p": {"electrons_per_atom": 5.0, "centre_eV": -2.38, "lower_mark_eV": -5.4, "upper_mark_eV": -0.7}}, "shares_within_0.3_eV_of_the_valence_band_top_percent": {"O 2p": 66, "Sb 5s": 15, "Sb 5p": 15, "Ba 5d": 1, "the rest": 3}, "shares_within_0.3_eV_of_the_conduction_band_bottom_percent": {"Sb 5p": 54, "O 2p": 18, "Ba 5d": 6, "Ga 4p": 4, "Ga 4s": 3, "the rest": 15}, "shares_of_the_highest_filled_state_percent": {"O 2p": 58, "Sb 5s": 22, "Sb 5p": 15, "Ga 4p": 1, "the rest": 3}, "shares_of_the_lowest_empty_state_percent": {"Sb 5p": 54, "O 2p": 18, "Ba 5d": 7, "Ga 4p": 4, "Ga 4s": 3, "the rest": 15}}, "ground_state": {"method": "r²SCAN", "program": "our DFT code", "energy_above_hull_meV_per_atom": 9, "magnetic_order": "none"}, "notes_on_the_results": {"notes": ["The highest energy at which Ba 5p holds most of the states is −10.69 eV, and the next band begins 2.45 eV above that."]}, "run_times": {"this_property": ["Our DFT code, r²SCAN single point with density of states, 2 runs (12 atoms, 6×6×6 k-mesh, 12×12×12 k-mesh for the density of states): 28 to 30 s each on 16 vCPUs (AMD EPYC).", "Of these, the runs added for the analysis of the shells (methods run: r²SCAN) used 7.5 vCPU-minutes.", "Of these, the runs added for the analysis of the band edges (methods run: r²SCAN) used 8.0 vCPU-minutes.", "A calculation may also rest on runs that weren't added for it."]}}